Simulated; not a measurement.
{"series": "Selective deposition: each precursor, with no inhibitor, on two surfaces. The first is bare Cu(111), and the second is amorphous Al₂O₃ with 7.2 F per nm²", "what_changes": "the precursor", "about": "These values are gathered from the members' own records, and the series may have further members that aren't given here. A pair of members is compared in the methods that have both. The methods disagree on it if two put it in opposite orders, each by more than any stated margin, and it's otherwise too close to tell if one is within that margin. Signs are counted likewise. A percentage is null where the mean size is within the margin. Agreement between methods doesn't show that they're right.", "quantities": [{"quantity": "log₁₀ of the precursor's uptake on the first surface over that on the second, at 250 °C"}, {"quantity": "the precursor's binding energy on the first clean surface less that on the second, in eV, which is negative where the first binds it more strongly", "methods_and_checks": ["Plane-wave PAW DFT, on periodic slabs. Learned potentials quenched any glass and proposed the poses and paths, and r²SCAN+rVV10 refined the lowest, so it gives the structures, bond lengths and charges. The other functionals' energies are single points on those structures, with hybrids only where the slab has a gap. A lower pose or path may exist, and only a few sorts of first reaction were searched. This method's transition states missed our check against measurements: r²SCAN+rVV10 put 18 of 19, mostly of small molecules on silicon and metals, lower against the gas than experiments do, and was off by 0.38 eV on average (76% of their mean size, or 3.7 decades in a rate at 250 °C), and rev-vdW-DF2 by 0.30 eV (59%). A second check judged r²SCAN+rVV10's mean errors by pass marks that we fixed beforehand. Its measurements are mostly of small molecules, and its desorptions mostly of weakly bound ones, near 200 K. The 55 free-energy barriers to desorption from metals were 22% off, mostly too high, which passes, but is no better than guessing one value for all (rev-vdW-DF2 was 30% off, mostly too low, and misses). Without Au and Ag r²SCAN+rVV10's error is 32%, which would miss. The 31 on bare oxides and graphite were 18% off, which passes (rev-vdW-DF2 was 29% off, and misses). The 20 prefactors of desorption were 1.5 decades off, mostly too high, which only just passes, but is no better than guessing one value for all. The 16 free-energy barriers to a first reaction on metals were 26% off, mostly too low, which misses (rev-vdW-DF2 was 26% off, mostly too low, and misses). The 14 free-energy barriers to a layer's decomposition on metals were 51% off, mostly too high, which misses, and is no better than guessing one value for all (rev-vdW-DF2 was 50% off, and misses). The worst was four times too high, in a perfect layer that left its fragments no free site, and 3 more layers gave no value. The 10 chances that a precursor reacts at a collision were 4.2 decades off, too high in 8, which misses, and is no better than guessing one value for all (rev-vdW-DF2 was 4.0 decades off, too high in 8, and misses). About half of those references are our estimates from the dose that saturates a face, whereas the calculation is for its best site. The 12 chances that H₂ or CH₄ reacts at a collision with a metal were 1.6 decades off, too high in 12, which passes (rev-vdW-DF2 was 1.0 decades off, too high in 10, and passes). The 43 full layers' densities were 27% off, which misses. On metals the outcome was right for 42 of 43 molecules that react on heating, and 18 of 27 that leave whole, which misses. Another 5 of its slowest cases hadn't ended. No rate was checked for a precursor of Mo, Ru or Hf, on a native oxide, or for any precursor on a layer. These are calculated steps on ideal slabs, and no forecast of whether or where a film grows, even where the methods agree. A rule that we built on such steps called 22 of 50 published cases of selective deposition rightly (44%), where always saying “no selectivity” gets 25."], "members": [{"member": "Hf(MeCp)₂Me(OMe) [methoxo(methyl)bis(methylcyclopentadienyl)hafnium]", "r²SCAN+rVV10": 1.03, "rev-vdW-DF2": 1.12, "optB88-vdW": 1.27}, {"member": "Hf(NEtMe)₄ [tetrakis(ethylmethylamido)hafnium]", "note": "Its binding on fluorinated Al₂O₃ has these doubts. The face has rearranged under the bound molecule, in that 2 of its Al–O and 1 of its Al–F bonds parted. The binding includes that, and no barrier to it was searched for.", "r²SCAN+rVV10": 1.21, "rev-vdW-DF2": 1.33, "optB88-vdW": 1.6}, {"member": "Hf(OtBu)₄ [tetrakis(tert-butoxo)hafnium]", "note": "Its binding on fluorinated Al₂O₃ has these doubts. The face has rearranged under the bound molecule, in that 1 of its Al–O and 2 of its Al–F bonds parted. The binding includes that, and no barrier to it was searched for.", "r²SCAN+rVV10": 1.18, "rev-vdW-DF2": 1.4, "optB88-vdW": 1.55}, {"member": "HfCl₄ [hafnium tetrachloride]", "note": "Its binding on fluorinated Al₂O₃ has these doubts. The face has rearranged under the bound molecule, in that 1 of its Al–O bonds parted. The binding includes that, and no barrier to it was searched for.", "r²SCAN+rVV10": 0.35, "rev-vdW-DF2": 0.41, "optB88-vdW": 0.63}], "agreement": {"margin": 0.05, "all methods": {"on_each_member's_sign": {"agree": 4, "disagree": 0}, "on_each_pair's_order": {"agree": 5, "disagree": 0, "too_close_to_tell": 1}}, "rev-vdW-DF2 against r²SCAN+rVV10": {"on_each_member's_sign": {"agree": 4, "disagree": 0}, "on_each_pair's_order": {"agree": 5, "disagree": 0, "too_close_to_tell": 1}, "mean_difference": 0.123, "mean_absolute_difference_as_percent_of_the_mean_size": 13.0, "mean_absolute_difference_in_changes_between_members_as_percent_of_their_mean_size": 18.7}, "optB88-vdW against r²SCAN+rVV10": {"on_each_member's_sign": {"agree": 4, "disagree": 0}, "on_each_pair's_order": {"agree": 5, "disagree": 0, "too_close_to_tell": 1}, "mean_difference": 0.32, "mean_absolute_difference_as_percent_of_the_mean_size": 34.0, "mean_absolute_difference_in_changes_between_members_as_percent_of_their_mean_size": 19.8}}}]}